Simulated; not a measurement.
{"formula": "Mn2Si", "space_group": "Immm", "property": "Bader charges", "method": {"name": "r²SCAN, with Bader's analysis of the density", "program": "our DFT code", "known_error": "In our tests on over 100 crystals, our DFT code's and VASP's mean charges of an element differed by 0.01 e in the median, and by about 0.3 e at most, in perchlorates, where our DFT code's match a calculation with all the electrons."}, "notes": ["A Bader charge is not an oxidation state: in a salt it's usually smaller, and in an alloy it also counts how the atoms share the space.", "Our own script averages the atoms' charges, and gives any maximum of the density on a bond between two like atoms of a non-metal or metalloid to those atoms.", "Electrons between the atoms, as in an electride, count as an atom's unless the density has a maximum there.", "The remaining notes are on the crystal's structure and ground state.", "r²SCAN can give a metal moments that are too large, or that the real one lacks, and can choose the wrong order.", "r²SCAN's large moments on Mn made several metals' volumes over 5% too large in our tests."], "caution": "The crystal's structure or ground state is in some doubt; see the notes after the results.", "values": {"mean_charges_e": {"Mn": 0.3, "Si": -0.6}, "mean_basin_volumes_Å3": {"Mn": 11.4, "Si": 15.2}}, "structure": {"cell": {"a": 2.789, "b": 3.578, "c": 7.626}, "sites": [["Mn", "4i", 0, 0, 0.3372], ["Si", "2a", 0, 0, 0]], "relaxed_in": "r²SCAN", "starting_structure": "a calculated one from the Alexandria database"}, "ground_state": {"method": "r²SCAN", "program": "our DFT code", "energy_above_hull_meV_per_atom": 128, "magnetic_order": "antiferromagnetic"}, "notes_on_the_results": {"notes": ["The remaining notes are on the crystal's structure and ground state.", "The crystal's relaxation began in space group C2/m with 6 atoms in the primitive cell, and ended within 0.03 Å of the higher symmetry of space group Immm.", "Another structure of this formula, one built by analogy with a form of Ni₂Si, in space group Pnma, lies 50 meV per atom below the crystal.", "In its magnetic order, a distortion strains the crystal by up to 1.8% and shifts atoms by up to 0.01 Å, which is averaged out in the structure that is given."]}, "run_times": {"this_property": ["Our DFT code, r²SCAN single point with Bader charges (12 atoms, 616 k-points, spin-polarised): 98 s on 16 vCPUs (AMD EPYC)."]}}